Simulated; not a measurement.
{"formula": "C4H8CdO6", "space_group": "P2_1/c", "property": "orbital make-up of the electronic states", "method": {"name": "r²SCAN+rVV10, with Löwdin's projections of the states", "program": "our DFT code", "known_error": "In our tests on 61 crystals, our DFT code and VASP agreed within 0.05 eV on a centre and 1 point on a share nine times in ten, but another choice of orbitals often changes a share by 10 to 60% of itself, and typically moves a centre by 0.1 eV, or by 0.3 for an early metal's d and 0.7 for a metal's p."}, "notes": ["Our DFT code projects the states on free atoms' orbitals, made orthogonal by Löwdin's method, and our own script averages over energy, so counts and shares are approximate.", "A shell's centre is the mean energy of the middle 80% of its filled states, over all its element's atoms, and its marks are the means around their 10% and 90% points. Its count includes its share of the bonds, so a formally empty shell has one too.", "What a shell has below the lowest energy that is counted, as in the 2s bands of N, O and F, is left out, so its count can be short.", "In our tests against measurement (in arXiv:1505.05245 and arXiv:2007.11150), r²SCAN put the d states of Zn and Cd 1.6 to 3.2 eV too high.", "Energies are from the valence-band top, and states are counted down to −12 eV, or −17 for Cd 4d. A shell may have gaps between its marks, so its centre is a mean and needn't be a level. Weight in a distant band can pull a mark far out, and the centre too.", "The shares of the highest filled and the lowest empty state are means over any states that are degenerate with them. Those within 0.3 eV can differ, since a flatter band nearby can outweigh that state.", "The remaining notes are on the crystal's structure and ground state.", "The gap in r²SCAN+rVV10 is typically 20 to 30% too narrow, by our tests."], "caution": "Some of these results are doubtful; see the notes after them.", "values": {"filled_shells": {"Cd 4d": {"electrons_per_atom": 10.0, "centre_eV": -5.76, "lower_mark_eV": -6.7, "upper_mark_eV": -4.0}, "H 1s": {"electrons_per_atom": 0.5, "centre_eV": -5.48, "lower_mark_eV": -9.2, "upper_mark_eV": -2.4}, "C 2p": {"electrons_per_atom": 2.5, "centre_eV": -4.8, "lower_mark_eV": -8.7, "upper_mark_eV": -1.9}, "O 2p": {"electrons_per_atom": 4.9, "centre_eV": -3.13, "lower_mark_eV": -7.3, "upper_mark_eV": -0.4}}, "shares_within_0.3_eV_of_the_valence_band_top_percent": {"O 2p": 90, "Cd 4d": 4, "C 2p": 4, "H 1s": 1, "the rest": 2}, "shares_within_0.3_eV_of_the_conduction_band_bottom_percent": {"H 1s": 19, "O 2p": 10, "C 2p": 7, "the rest": 64}, "shares_of_the_highest_filled_state_percent": {"O 2p": 88, "Cd 4d": 5, "C 2p": 5, "H 1s": 1, "the rest": 1}, "shares_of_the_lowest_empty_state_percent": {"H 1s": 20, "O 2p": 7, "C 2p": 4, "the rest": 69}}, "structure": {"cell": {"a": 7.104, "b": 14.671, "c": 7.925, "beta": 126.21}, "sites": [["Cd", "4e", 0.1012, 0.1971, 0.094], ["H", "4e", 0.0451, 0.5044, 0.199], ["H", "4e", 0.2299, 0.6597, 0.8281], ["H", "4e", 0.2526, 0.5738, 0.7256], ["H", "4e", 0.2638, 0.5687, 0.4076], ["H", "4e", 0.2907, 0.497, 0.0563], ["H", "4e", 0.406, 0.0595, 0.791], ["H", "4e", 0.4475, 0.1923, 0.941], ["H", "4e", 0.5462, 0.21, 0.8107], ["C", "4e", 0.0775, 0.6387, 0.12], ["C", "4e", 0.1856, 0.5523, 0.2444], ["C", "4e", 0.3613, 0.5082, 0.2199], ["C", "4e", 0.4169, 0.0621, 0.1857], ["O", "4e", 0.0293, 0.1915, 0.3345], ["O", "4e", 0.0899, 0.6586, -0.0269], ["O", "4e", 0.2381, 0.6414, 0.7141], ["O", "4e", 0.2755, 0.0398, 0.2258], ["O", "4e", 0.3765, 0.1297, 0.0695], ["O", "4e", 0.4574, 0.2375, 0.8552]], "relaxed_in": "r²SCAN+rVV10", "starting_structure": "a measured one from the Crystallography Open Database"}, "ground_state": {"method": "r²SCAN+rVV10", "program": "our DFT code", "energy_above_hull_meV_per_atom": 70, "magnetic_order": "none"}, "notes_on_the_results": {"notes": ["The rest of the states lies in shells that aren't named, such as most elements' outer s, or in no orbital, as between the atoms. At the conduction-band bottom it is so large that the named shells are a poor description. Most metals' empty p shells aren't projected on, so their neighbours' counts and shares take in part of that weight.", "The remaining notes are on the crystal's structure and ground state.", "The crystal's relaxation moved far from the starting structure.", "Its volume ends 8% smaller than in the measured structure from which it began. The calculation leaves out thermal and zero-point expansion."]}, "run_times": {"this_property": ["Our DFT code, r²SCAN+rVV10 single point with density of states (76 atoms, 48 k-points, 324-point k-mesh for the density of states): 6.8 min on 16 vCPUs (AMD EPYC)."]}}